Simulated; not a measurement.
{"formula": "Pa2O3Br4", "space_group": "C2/m", "property": "effective masses", "method": {"name": "r²SCAN+rVV10 without spin–orbit coupling or phonons, as the bare bands' conductivity masses, averaged over each edge's carriers at 300 K", "program": "The DFT code and BoltzTraP2 26.3.1"}, "notes": ["A carrier's mass is the harmonic mean over directions.", "The distance to the next band is the least at one k-point, among the states within 0.1 eV of the edge.", "In reality an actinide's 5f bands are much changed by spin–orbit coupling and by correlation, which are left out, so the figures for any edge that is made of them are only a rough guide.", "Coordinates of k are in the reciprocal axes of the conventional cell.", "The remaining notes are on the crystal's structure and ground state.", "Few compounds of Pa have been made, so a missing competing phase is likelier than usual.", "Where empty 5f levels set the gap, that in r²SCAN+rVV10 can be far narrower than a hybrid functional's, and we haven't tested it against measurement.", "With spin–orbit coupling a gap in r²SCAN+rVV10 is usually too narrow, so it needn't be nearer the real one than the gap without."], "caution": "Some of these results are doubtful; see the notes after them.", "structure": {"cell": {"a": 13.964, "b": 4.014, "c": 7.705, "beta": 108.08}, "sites": [["Pa", "4i", 0.0826, 0, 0.8147], ["O", "2a", 0, 0, 0], ["O", "4i", 0.4381, 0, 0.2502], ["Br", "4i", 0.1166, 0, 0.4545], ["Br", "4i", 0.3023, 0, 0.8607]], "relaxed_in": "r²SCAN+rVV10", "starting_structure": "a calculated one from the Alexandria database"}, "values": {"electron_mass_mₑ": 20, "electron_masses_by_direction_mₑ": {"at 18° from the normal to the ab plane": 10, "along b": 30, "at 18° from a": 47}, "electron_density_of_states_mass_mₑ": 20, "effective_density_of_conduction_states_at_300_K_per_cm3": 2.3e+21, "conduction_bottom_at": "near k = (0.96, 0.34, 0)", "distance_to_the_next_conduction_band_eV": 0.0, "hole_mass_mₑ": 1.1, "hole_masses_by_direction_mₑ": {"at 22° from c": 0.62, "along b": 1.6, "at 8° from [101]": 2.1}, "hole_density_of_states_mass_mₑ": 1.8, "effective_density_of_valence_states_at_300_K_per_cm3": 6.3e+19, "valence_top_at": "near k = (0.02, 0.17, 0)", "distance_to_the_next_valence_band_eV": 0.33}, "ground_state": {"method": "r²SCAN+rVV10", "program": "dft", "energy_above_hull_meV_per_atom": 35, "magnetic_order": "none"}, "notes_on_the_results": {"notes": ["HSE06 puts the conduction bottom near k = (0.02, 0.17, 0), so the electrons' masses may differ from these.", "With spin–orbit coupling the conduction bottom is at Γ, so the electrons' masses may differ from these.", "The remaining notes are on the crystal's structure and ground state.", "The crystal's relaxation began in space group P-1 with 9 atoms in the primitive cell, and ended within 0.03 Å of the higher symmetry of space group C2/m."], "on_the_method": {"known_error": "We have no test on bands as narrow as its electrons', whose masses depend strongly on the functional, and whose real carriers often hop as small polarons."}}, "run_times": {"this_property": ["r²SCAN+rVV10 single point with band energies, 5 runs (9 atoms, 48 k-points): from 8 s (bands at 152 k-points) to 21 s (bands at 287 k-points) on 16 vCPUs (Intel Xeon), summing to 71 s.", "r²SCAN+rVV10 single point with band energies (9 atoms, 48 k-points, bands at 2 k-points): 12 s on 4 vCPUs (Intel Xeon).", "BoltzTraP2, band interpolation and Boltzmann transport (9 atoms, 12 bands, 654 irreducible k-points): 22 s on 4 vCPUs (AMD EPYC).", "Together these used 21 vCPU-minutes."]}}